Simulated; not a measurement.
{"title": "The residual resistivity of MoSi2 (C11b) with Ge on sites of Si, 3.2 for each 100 of all its sites, which is 5% of its Si sites: a null result", "composition, at.%": {"Mo": 33.3, "Si": 63.5, "Ge": 3.2}, "the perfect crystal": "MoSi2 (C11b), I4/mmm (139)", "series": ["The residual resistivity of MoSi2 (C11b) with Ge on sites of Si", "The residual resistivity of MoSi2 (C11b) with defects, about 3 for each 100 of all the crystal's sites", "The residual resistivity of silicides with Ge on sites of Si, about 3 for each 100 of all the crystal's sites"], "method": "The Kubo–Greenwood formula, summed by our own script on the levels and velocities of plane-wave PAW DFT in VASP 6.6.1, in r²SCAN, PBEsol and LDA, all on structures that PBEsol relaxed at 400 eV on 2×2×2 k-points. Each method has one self-consistent run on each cell, on 8 other inequivalent k-points, at 400 eV, with a Gaussian smearing of 0.1 eV and the PBE PAW datasets Si, Ge and Mo. The runs have no spin, and no moments were tried. A periodic cell conducts perfectly by itself, so each one's conductivity, as a mean over directions, was summed with an added scattering rate η of 0.1 to 0.5 eV (a Lorentzian's half width), and fitted to 1/(ρ + aη) + cη. The result is the cells' mean ρ, and the extrapolation is our own. The atoms are at rest, so it leaves out phonons, as well as grain boundaries, surfaces, spin–orbit coupling and localisation beyond the cell.", "structures found by": "Three supercells of different shapes each had 63 Mo and 126 Si sites. In each, 6 random Si atoms were replaced by Ge. Each cell was shaken and relaxed on the learned potential PET-MAD, and PBEsol then relaxed its atoms and its cell. The disorder is frozen in, and wasn't annealed. We didn't calculate whether the crystal would hold so much, or would hold it in this form, so a real film may instead have other defects, clusters or a second phase.", "our tests": "We compared about 680 of our results with about 3 defects for each 100 sites, in PBEsol, with the dilute limit by another method and program, which they needn't match exactly. In hosts with ample carriers, about 530 defects with no spin gave a median of 0.99 times that limit, with four fifths between 0.78 and 1.22 times, and all between 0.3 and 2.5. Another 70 weak scatterers, whose limit is under 5 µΩ·cm, gave 0.8 to 2.3 times, and 34 that were run with spin 0.2 to 1.9. In semimetals and other hosts with few carriers, 46 gave 0.1 to 3.3 times. That leaves out the cases that we call unresolved and ten whose guests lay in another place, and no larger amount was compared. The functionals share these errors, so their spread is no bound on them.", "lab check": "This method narrowly passed its lab check on crystals. r²SCAN (or PBEsol, for three with moments) was off by a factor of 1.32 on average, where our limit for passing is 1.35, against the measured residual resistivities of 21 crystals with 2 to 26% of vacancies or solutes. It gave 0.6 to 1.3 times the measured value, but 3.5 times for one nitride whose perfect crystal is unstable. It put in the right order all ten pairs that differ only in amount, and whose measured values differ by over 20%. None had interstitials or exchanged atoms, and none was of NiAl, TiN, Ru, Mo, Rh or Ir.", "results": {"r²SCAN": {"the residual resistivity, in µΩ·cm": null, "what the fit gave, which isn't to be taken as the resistivity, µΩ·cm": 4.8, "the same for the perfect crystal, which should give zero, µΩ·cm": 3.7, "states at the Fermi level, per eV and atom": 0.066, "the perfect crystal's states there": 0.068}, "PBEsol": {"the residual resistivity, in µΩ·cm": null, "what the fit gave, which isn't to be taken as the resistivity, µΩ·cm": 3.9, "the same for the perfect crystal, which should give zero, µΩ·cm": 3.2, "states at the Fermi level, per eV and atom": 0.086, "the perfect crystal's states there": 0.081}, "LDA": {"the residual resistivity, in µΩ·cm": null, "what the fit gave, which isn't to be taken as the resistivity, µΩ·cm": 3.7, "the same for the perfect crystal, which should give zero, µΩ·cm": 3.1, "states at the Fermi level, per eV and atom": 0.088, "the perfect crystal's states there": 0.082}}, "each element's rough share of the states at the Fermi level within the atoms' spheres, in r²SCAN, %": {"Mo": 84, "Si": 14, "Ge": 1}, "the relaxed cells, in PBEsol": {"density, g/cm³": 6.49, "the perfect crystal's density, g/cm³": 6.35, "swelling over the perfect crystal with as many sites, % by volume (unsure by 0.5 points or more)": 0.6, "the largest principal strain of any cell against the perfect crystal, at equal volumes, % (unsure by up to 2 points)": 0.1, "rms move of the atoms from their sites, Å": 0.02, "shortest and typical distance from an atom of the first element to the nearest of the second, Å": {"Ge–Ge": [2.67, 5.15], "Ge–Mo": [2.61, 2.63], "Ge–Si": [2.61, 2.62], "Mo–Mo": [3.17, 3.18], "Mo–Si": [2.56, 2.59], "Si–Si": [2.56, 2.58]}}, "the first cell": {"vectors, Å": [[-11.181, 4.793, 3.917], [6.39, 9.587, 7.835], [1.597, 7.99, -11.753]], "atoms, Å": [["Si", 1.6, 7.99, -9.13], ["Si", 1.6, 7.99, -6.54], ["Si", -1.6, 11.18, -9.13], ["Si", -1.58, 11.21, -6.56], ["Si", -1.6, 4.79, -1.29], ["Si", -1.6, 4.79, 1.29], ["Si", 0.0, 6.39, -5.21], ["Si", 0.0, 6.39, -2.62], ["Si", 1.6, 11.18, -9.13], ["Si", 1.59, 11.18, -6.54], ["Si", 1.6, 4.79, -1.29], ["Si", 1.6, 4.79, 1.29], ["Si", -6.39, 12.79, -5.21], ["Si", -6.39, 12.78, -2.62], ["Si", -6.39, 6.39, 2.63], ["Si", -6.39, 6.39, 5.21], ["Si", -4.79, 7.99, -1.29], ["Si", -4.79, 7.99, 1.29], ["Si", -3.19, 9.59, -2.61], ["Si", -3.19, 12.78, -5.21], ["Si", -3.19, 12.78, -2.63], ["Si", -3.19, 6.39, 2.62], ["Si", -3.19, 6.39, 5.21], ["Si", -1.59, 7.99, -1.29], ["Si", -1.6, 7.99, 1.29], ["Si", 0.0, 9.59, -5.21], ["Si", 0.0, 9.59, -2.63], ["Si", 0.0, 12.79, -5.21], ["Si", 0.0, 12.78, -2.62], ["Si", 0.0, 6.39, 2.62], ["Si", 0.0, 6.39, 5.21], ["Si", 1.6, 7.99, -1.3], ["Si", 1.57, 7.98, 1.27], ["Si", 3.19, 9.59, -5.21], ["Si", 3.19, 9.59, -2.63], ["Si", 3.17, 12.76, -5.2], ["Si", 3.2, 12.79, -2.62], ["Si", 3.17, 6.41, 2.62], ["Si", -7.99, 11.19, -1.29], ["Si", -7.99, 11.19, 1.29], ["Si", -6.41, 15.96, -5.2], ["Si", -6.39, 15.98, -2.62], ["Si", -6.39, 9.59, 2.6], ["Si", -4.79, 11.19, -1.29], ["Si", -4.79, 11.19, 1.29], ["Si", -3.17, 15.96, -5.2], ["Si", -3.19, 15.97, -2.62], ["Si", -3.19, 9.58, 2.62], ["Si", -3.19, 9.59, 5.2], ["Si", -1.6, 11.19, -1.29], ["Si", -1.6, 11.18, 1.29], ["Si", 0.0, 15.98, -5.21], ["Si", 0.0, 15.98, -2.62], ["Si", 0.0, 9.59, 2.62], ["Si", 0.0, 9.59, 5.21], ["Si", 1.6, 11.18, -1.3], ["Si", 1.58, 11.21, 1.28], ["Si", 3.17, 16.0, -5.19], ["Si", 3.2, 15.98, -2.62], ["Si", 3.19, 9.59, 5.23], ["Si", 4.79, 11.18, -1.3], ["Si", 4.81, 11.21, 1.27], ["Si", 6.41, 16.0, -5.19], ["Si", 6.39, 15.98, -2.62], ["Si", -6.39, 12.79, 2.62], ["Si", -6.36, 12.76, 5.19], ["Si", -4.79, 14.38, -1.29], ["Si", -4.79, 14.38, 1.29], ["Si", -4.77, 17.55, -1.28], ["Si", -4.79, 17.58, 1.3], ["Si", -4.79, 11.18, 6.57], ["Si", -4.79, 11.18, 9.14], ["Si", -3.19, 12.78, 2.6], ["Si", -1.6, 14.38, -1.29], ["Si", -1.59, 14.38, 1.29], ["Si", -1.6, 17.57, -1.29], ["Si", -1.59, 17.58, 1.29], ["Si", -1.58, 11.16, 6.56], ["Si", -1.6, 11.19, 9.14], ["Si", 0.0, 12.79, 2.62], ["Si", -0.02, 12.76, 5.2], ["Si", 1.6, 14.38, -1.29], ["Si", 1.6, 14.38, 1.29], ["Si", 1.6, 17.58, -1.29], ["Si", 1.58, 17.56, 1.28], ["Si", 1.6, 11.19, 6.55], ["Si", 1.6, 11.18, 9.13], ["Si", 3.19, 12.78, 2.62], ["Si", 3.22, 12.76, 5.2], ["Si", 4.79, 14.38, -1.29], ["Si", 4.79, 14.38, 1.29], ["Si", 4.79, 17.58, -1.29], ["Si", -1.58, 7.97, -6.56], ["Si", 4.8, 11.18, 6.55], ["Si", -1.6, 1.6, 1.3], ["Si", 6.4, 12.79, 2.63], ["Si", 0.0, 3.2, -2.62], ["Si", -4.81, 14.4, 6.55], ["Si", -4.78, 14.38, 9.13], ["Si", -3.19, 15.98, 2.62], ["Si", -3.19, 15.98, 5.21], ["Si", -1.6, 20.77, -1.29], ["Si", -7.98, 11.19, -6.54], ["Si", -1.57, 14.4, 6.56], ["Si", -7.99, 4.79, 1.3], ["Si", 0.0, 15.98, 2.62], ["Si", -0.02, 16.0, 5.2], ["Si", -4.79, 11.18, -9.13], ["Si", -4.81, 11.21, -6.56], ["Si", -4.79, 4.79, 1.31], ["Si", -3.2, 6.39, -5.21], ["Si", -3.17, 6.41, -2.64], ["Si", -3.19, 19.18, 2.62], ["Si", -9.58, 9.59, -2.63], ["Si", -9.59, 6.39, 2.62], ["Si", -9.59, 6.39, 5.21], ["Si", -7.99, 7.99, -1.29], ["Si", -7.99, 7.99, 1.29], ["Si", -6.39, 9.59, -5.21], ["Si", -6.39, 9.59, -2.63], ["Ge", -3.19, 9.59, -5.23], ["Ge", 4.79, 14.38, -6.52], ["Ge", -6.39, 9.58, 5.22], ["Ge", 3.2, 9.59, 2.61], ["Ge", -3.19, 12.79, 5.22], ["Ge", -4.79, 4.79, -1.31], ["Mo", -9.58, 12.78, -7.83], ["Mo", -3.18, 3.18, 0.01], ["Mo", -1.6, 4.79, -3.92], ["Mo", 0.0, 6.39, -7.84], ["Mo", 0.0, 3.19, 0.0], ["Mo", -9.58, 9.59, 0.0], ["Mo", -7.99, 4.8, 3.92], ["Mo", -6.4, 6.4, 0.01], ["Mo", -4.8, 7.98, -3.91], ["Mo", -3.19, 9.59, -7.86], ["Mo", -3.19, 12.78, -7.83], ["Mo", -3.18, 6.4, 0.01], ["Mo", -1.58, 7.98, -3.91], ["Mo", 0.0, 9.59, -7.83], ["Mo", -1.59, 4.79, 3.92], ["Mo", 0.0, 6.39, 0.0], ["Mo", 1.6, 7.99, -3.92], ["Mo", 3.19, 9.58, -7.83], ["Mo", 3.18, 12.77, -7.84], ["Mo", 3.18, 6.4, -0.01], ["Mo", -7.99, 11.19, -3.92], ["Mo", -8.0, 7.98, 3.91], ["Mo", -6.39, 9.59, 0.0], ["Mo", -4.8, 11.2, -3.91], ["Mo", -4.78, 7.98, 3.91], ["Mo", -3.19, 9.59, 0.0], ["Mo", -1.59, 11.2, -3.91], ["Mo", -1.6, 7.99, 3.92], ["Mo", 0.0, 9.59, 0.0], ["Mo", 1.6, 11.18, -3.92], ["Mo", 1.57, 7.99, 3.92], ["Mo", 3.19, 9.59, -0.03], ["Mo", 4.79, 11.19, -3.92], ["Mo", -6.37, 12.78, 7.83], ["Mo", -6.39, 12.78, 0.0], ["Mo", -4.79, 14.38, -3.92], ["Mo", -4.78, 17.56, -3.9], ["Mo", -4.79, 11.18, 3.89], ["Mo", -3.19, 12.78, 0.0], ["Mo", -1.59, 14.38, -3.92], ["Mo", -1.59, 17.57, -3.92], ["Mo", -1.59, 11.17, 3.9], ["Mo", 0.0, 12.79, -0.01], ["Mo", 1.6, 14.38, -3.92], ["Mo", 1.6, 17.57, -3.91], ["Mo", 1.59, 11.2, 3.93], ["Mo", 3.19, 12.78, 0.0], ["Mo", 4.79, 14.38, -3.89], ["Mo", 4.79, 17.57, -3.92], ["Mo", 4.8, 11.2, 3.93], ["Mo", -4.79, 17.58, 3.91], ["Mo", -4.8, 14.39, 3.9], ["Mo", -3.19, 15.98, 0.0], ["Mo", -3.19, 12.78, 7.86], ["Mo", -1.59, 14.39, 3.91], ["Mo", 0.0, 15.98, -0.01], ["Mo", -0.01, 12.77, 7.84], ["Mo", 1.6, 14.38, 3.89], ["Mo", 3.2, 15.98, 0.0], ["Mo", -3.19, 19.17, 0.0], ["Mo", -3.19, 15.98, 7.83], ["Mo", -1.6, 17.58, 3.91], ["Mo", 0.0, 19.17, 0.0]]}, "notes_on_the_results": {"doubts": ["This method couldn't resolve the resistivity, so none is given. The perfect crystal should give zero, but on average over the functionals it gives over half as much as these cells, as the fit can take low transitions between a crystal's own bands for scattering."]}, "run_times": ["relaxations with the learned potential PET-MAD, and not DFT, 4 runs (189 atoms): 37 to 159 s each on 4 vCPUs (AMD EPYC, Intel Xeon).", "PBEsol relaxation, in VASP, 4 runs (189 atoms): 218 to 528 s each on 32 vCPUs (AMD EPYC, Intel Xeon).", "r²SCAN single point with optical matrix elements, in VASP, 6 runs (189 atoms): 730 to 1,354 s each on 32 vCPUs (AMD EPYC, Intel Xeon).", "PBEsol single point with optical matrix elements, in VASP, 6 runs (189 atoms): 441 to 1,149 s each on 32 vCPUs (AMD EPYC, Intel Xeon).", "LDA single point with optical matrix elements, in VASP, 6 runs (189 atoms): 639 to 1,192 s each on 32 vCPUs (AMD EPYC)."]}